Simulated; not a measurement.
{"formula": "Sc2Te3", "space_group": "R-3", "property": "phonon spectrum", "method": {"name": "harmonic phonons by finite displacements in r²SCAN+rVV10", "program": "The DFT code for the forces and phonopy 4.13 for the interpolation, with our own scripts for the force constants and sums", "known_error": "In our tests of r²SCAN on insulators without moments, the highest optical frequency at Γ, without any longitudinal shift, was typically 1.3% from the measured one (91 crystals) and the entropy at 298 K 1.2% (62), with nine in ten within about 6 and 4%, but one soft polar mode was 30% too low."}, "notes": ["The force constants are from frozen waves at 4 distinct wavevectors, on a superlattice that is at least 14 Å across.", "The LO–TO splitting is from Born charges and ε∞ found by perturbation theory with r²SCAN.", "The sums over the modes are given whether or not the crystal survives to each temperature, and leave out anharmonicity and thermal expansion.", "An instability between the calculated wavevectors could be missed, as could a weak one to a uniform strain.", "The Debye temperature is that of a Debye spectrum with the same mean frequency, and can lie far from the usual one, which rests on the sound waves.", "The dispersion's lines are in the reciprocal axes of the conventional cell, and run from Γ up to the wave that doubles the primitive cell. A point with * is interpolated, which is least sure for the lowest branches, and can make a real mode imaginary. At ζ = 0 the longitudinal modes have their shift for that direction.", "Wavevectors q are in the reciprocal axes of the conventional cell.", "The values leave out spin–orbit coupling.", "The remaining notes are on the crystal's structure and ground state.", "The ground state's two gaps alone don't show whether spin–orbit coupling has inverted the bands.", "Without spin–orbit coupling, a narrow gap in r²SCAN+rVV10 of a compound of Sb, Te, Hg or Tl can be too wide as well as too narrow.", "With spin–orbit coupling a gap in r²SCAN+rVV10 is usually too narrow, unless the bands are inverted, so it needn't be nearer the real one than the gap without."], "values": {"has_imaginary_modes": false, "highest_frequency_cm-1": 281, "optical_frequencies_at_gamma_cm-1": [77, 81, 81, 82, 82, 86, 94, 94, 98, 98, 115, 117, 121, 121, 146, 170, 170, 174, 187, 187, 193, 196, 209, 209, 219, 219, 281], "frequencies_at_zone_boundary_cm-1": {"q = (0, 0, 3/2)": [40, 40, 64, 76, 78, 78, 83, 83, 85, 91, 91, 103, 103, 114, 115, 115, 122, 136, 174, 174, 180, 180, 184, 188, 210, 210, 222, 222, 259, 272], "q = (0, 1/2, 1)": [45, 58, 60, 67, 69, 71, 73, 73, 90, 92, 95, 99, 104, 108, 110, 122, 132, 143, 165, 174, 175, 180, 185, 188, 198, 216, 228, 235, 243, 258], "q = (1/2, 0, 1/2)": [46, 55, 57, 65, 71, 73, 83, 85, 89, 94, 97, 100, 105, 111, 111, 119, 124, 128, 170, 172, 178, 179, 184, 192, 201, 214, 231, 240, 247, 254]}, "dispersion_cm-1": {"(ζ, 0, 0)": {"ζ = 0": [0, 0, 0, 77, 81, 82, 82, 82, 86, 94, 94, 98, 98, 115, 117, 121, 121, 146, 170, 174, 177, 187, 193, 196, 209, 209, 217, 219, 248, 281], "ζ = 3/4*": [41, 45, 57, 66, 73, 81, 82, 85, 92, 93, 94, 98, 100, 105, 111, 122, 123, 138, 172, 177, 180, 182, 188, 192, 196, 207, 228, 238, 250, 262], "ζ = 3/2": [45, 58, 60, 67, 69, 71, 73, 73, 90, 92, 95, 99, 104, 108, 110, 122, 132, 143, 165, 174, 175, 180, 185, 188, 198, 216, 228, 235, 243, 258]}, "(ζ, ζ, 0)": {"ζ = 0": [0, 0, 0, 77, 81, 82, 82, 82, 86, 94, 94, 98, 98, 115, 117, 121, 121, 146, 170, 174, 177, 187, 193, 196, 209, 209, 217, 219, 248, 281], "ζ = 1/3*": [53, 58, 60, 63, 65, 73, 75, 82, 87, 88, 95, 102, 104, 112, 113, 121, 130, 135, 170, 171, 175, 178, 185, 191, 198, 211, 220, 243, 248, 258], "ζ = 1/2": [45, 58, 60, 67, 69, 71, 73, 73, 90, 92, 95, 99, 104, 108, 110, 122, 132, 143, 165, 174, 175, 180, 185, 188, 198, 216, 228, 235, 243, 258]}, "(0, 0, ζ)": {"ζ = 0": [0, 0, 0, 77, 81, 81, 82, 82, 86, 94, 94, 98, 98, 115, 119, 121, 121, 146, 170, 170, 183, 187, 187, 196, 209, 209, 219, 219, 247, 281], "ζ = 3/4*": [28, 28, 44, 75, 79, 79, 82, 82, 86, 92, 92, 101, 101, 115, 118, 118, 120, 142, 171, 171, 184, 185, 185, 192, 209, 209, 221, 221, 252, 277], "ζ = 3/2": [40, 40, 64, 76, 78, 78, 83, 83, 85, 91, 91, 103, 103, 114, 115, 115, 122, 136, 174, 174, 180, 180, 184, 188, 210, 210, 222, 222, 259, 272]}}, "density_of_states": {"bin_width_cm-1": 20, "percent_of_modes": [0, 2, 7, 13, 17, 13, 8, 1, 11, 11, 4, 5, 6, 1, 0]}, "mean_frequency_cm-1": 136, "mean_frequency_by_element_cm-1": {"Sc": 186, "Te": 102}, "debye_temperature_of_the_mean_frequency_K": 260, "widest_gap_cm-1": 19, "branch_groups": [{"branches": 18, "range_cm-1": [0, 146], "kinetic_energy_percent": {"Te": 89, "Sc": 11}}, {"branches": 12, "range_cm-1": [165, 281], "kinetic_energy_percent": {"Sc": 84, "Te": 16}}], "zero_point_energy_meV_per_atom": 25.2, "vibrational_free_energy_meV_per_atom": {"50 K": 24, "100 K": 19, "200 K": -5, "298 K": -40, "600 K": -192, "1000 K": -453}, "vibrational_entropy_J_per_K_mol_atoms": {"50 K": 5.5, "100 K": 15.3, "200 K": 29.7, "298 K": 39.1, "600 K": 56.1, "1000 K": 68.8}, "isochoric_heat_capacity_J_per_K_mol_atoms": {"50 K": 10.0, "100 K": 18.1, "200 K": 22.8, "298 K": 23.9, "600 K": 24.7, "1000 K": 24.8}, "isochoric_specific_heat_at_298_K_J_per_g_K": 0.253, "mean_on_site_force_constant_N_per_m": {"Sc": 100, "Te": 91}, "rms_displacement_along_one_axis_at_298_K_Å": {"Sc": 0.1, "Te": 0.098}, "rms_displacement_along_one_axis_at_0_K_Å": {"Sc": 0.049, "Te": 0.039}, "rms_displacement_by_axis_at_298_K_Å": {"Sc": {"c": 0.099, "perpendicular to c": 0.101}, "Te": {"c": 0.1, "perpendicular to c": 0.097}}}, "structure": {"cell": {"a": 7.14, "c": 20.356}, "sites": [["Sc", "3a", 0, 0, 0], ["Sc", "3b", 0, 0, 0.5], ["Sc", "6c", 0, 0, 0.1719], ["Te", "18f", -0.0012, 0.3382, 0.2501]], "relaxed_in": "r²SCAN+rVV10", "starting_structure": "a calculated one from the Open Quantum Materials Database"}, "ground_state": {"method": "r²SCAN+rVV10", "program": "dft", "energy_above_hull_meV_per_atom": 0, "magnetic_order": "none"}, "notes_on_the_results": {"notes": ["The optical frequencies at Γ are without the shift of the longitudinal modes, which takes none above the highest.", "The zone's boundary is listed only where a wave doubles the cell. The softest mode there has 84% of its kinetic energy on Te and 16% on Sc, and moves the atoms mostly perpendicular to c."]}, "run_times": {"this_property": ["r²SCAN+rVV10 single point, 51 runs: from 9 s (10 atoms, 200 k-points) to 55 s (20 atoms, 100 k-points) on 16 vCPUs (AMD EPYC), summing to 33 min.", "r²SCAN DFPT permittivity and Born charges with their ground state (10 atoms, 162 k-points, further k-points of its own for the field's response): 70 s on 16 vCPUs (AMD EPYC).", "phonopy, phonon spectrum and thermal properties from given force constants (10 atoms): 3 s on 4 vCPUs (AMD EPYC).", "phonopy, phonon density of states from given force constants (10 atoms): 2 s on 4 vCPUs (AMD EPYC).", "phonopy, phonon dispersion from given force constants (10 atoms): 2 s on 4 vCPUs (AMD EPYC).", "Together these used 9.1 vCPU-hours."]}}